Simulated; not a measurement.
{"formula": "LiMnBO3", "space_group": "P-6", "property": "electronic permittivity and Born charges", "method": {"name": "HSE06 perturbation theory, with the ions held, on the structure from r²SCAN+U (U = 1.7 eV on Mn), in its magnetic order and averaged over that order's domains", "program": "dft", "known_error": "In our tests of HSE06 on 15 magnetic insulators, beside four in which it gave no value or didn't finish, the electronic permittivity was typically 6% from the measured one, and no crystal's mean error was much over 10%, except in two compounds of Eu, whose values were 20 and 51% too high."}, "notes": ["The indices and the reflectance, at normal incidence, hold well below the gap and above the vibrations, and the polarisability is by Clausius and Mossotti's relation. A single permittivity is a mean over directions, and the single index and the reflectance follow from the mean electronic permittivity. The principal indices are listed lowest first, and the birefringence is their spread.", "Tensors have x along a and y in the plane of a and b, and a Born tensor is that of the atom at its site's listed position, with a row for each direction of the field. An element's sites are numbered in the structure's order.", "The structure's stability wasn't tested in HSE06.", "The remaining notes are on the crystal's structure and ground state.", "In our tests on oxides of divalent Mn or Ni, the gap in r²SCAN with a U was mostly too narrow, by up to 1.8 eV.", "r²SCAN+U can choose the wrong magnetic order, or give one to a crystal that really has none."], "values": {"electronic_permittivity": 2.96, "refractive_index": 1.72, "principal_refractive_indices": [1.688, 1.737, 1.737], "birefringence": 0.049, "reflectance_below_the_gap": 0.07, "electronic_polarisability_Å3_per_formula_unit": 5.7, "electronic_permittivity_tensor": [[3.02, 0, 0], [0, 3.02, 0], [0, 0, 2.85]], "born_charges_e": [{"site": "Li", "mean": 1.05, "tensor": [[1.05, 0.03, 0], [-0.02, 1.13, 0], [0, 0, 0.96]]}, {"site": "Mn", "mean": 2.26, "tensor": [[2.16, -0.27, 0], [0.04, 2.16, 0], [0, 0, 2.47]]}, {"site": "B1", "mean": 2.13, "tensor": [[2.89, 0.32, 0], [-0.32, 2.89, 0], [0, 0, 0.6]]}, {"site": "B2", "mean": 2.02, "tensor": [[2.76, 0.31, 0], [-0.31, 2.76, 0], [0, 0, 0.55]]}, {"site": "B3", "mean": 2.0, "tensor": [[2.63, 0.37, 0], [-0.37, 2.63, 0], [0, 0, 0.74]]}, {"site": "O1", "mean": -1.83, "tensor": [[-2.03, 0.64, 0], [0.66, -2.0, 0], [0, 0, -1.45]]}, {"site": "O2", "mean": -1.8, "tensor": [[-2.44, -0.25, 0], [-0.06, -1.49, 0], [0, 0, -1.48]]}, {"site": "O3", "mean": -1.74, "tensor": [[-2.4, -0.37, 0], [-0.19, -1.68, 0], [0, 0, -1.14]]}]}, "structure": {"cell": {"a": 8.17, "c": 3.132}, "sites": [["Li", "3j", 0.3666, 0.049, 0], ["Mn", "3k", 0.0369, 0.6927, 0.5], ["B", "1a", 0, 0, 0], ["B", "1c", "1/3", "2/3", 0], ["B", "1f", "2/3", "1/3", 0.5], ["O", "3j", 0.0894, 0.8949, 0], ["O", "3j", 0.1388, 0.5833, 0], ["O", "3k", 0.4724, 0.2165, 0.5]], "relaxed_in": "r²SCAN+U (U = 1.7 eV on Mn)", "starting_structure": "a measured one from the Crystallography Open Database"}, "ground_state": {"method": "r²SCAN+U", "program": "dft", "energy_above_hull_meV_per_atom": 0, "magnetic_order": "antiferromagnetic"}, "run_times": {"this_property": ["HSE06 single point (36 atoms, 9 k-points, spin-polarised): 27 s on 16 vCPUs (AMD EPYC).", "HSE06 DFPT permittivity and Born charges with their ground state (36 atoms, 9 k-points, further k-points of its own for the field's response, spin-polarised): 3.3 min on 32 vCPUs (AMD EPYC).", "Together these used 1.9 vCPU-hours."]}}